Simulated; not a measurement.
{"formula": "Bi2MgPdO6", "space_group": "P2_1/c", "property": "elastic stiffness", "method": {"name": "r²SCAN, from the stresses under strains of about 1% with the atoms relaxed, at 0 K", "program": "dft", "known_error": "In our tests of r²SCAN on semiconductors and insulators without moments, the bulk modulus was typically 6% from the measured one (167 crystals), and the shear modulus 4%, mostly too high (57)."}, "notes": ["The constants are the independent ones, in Voigt's notation, with x along a and y in the plane of a and b.", "The first three moduli are a polycrystal's, as Hill's means of Reuss's and Voigt's bounds, and they give the sound speeds and the Debye temperature. The hydrostatic bulk modulus is a single crystal's, in the limit of zero pressure. The minimum conductivity is Cahill's estimate of what vibrations alone would carry in the same solid fully disordered, at high temperature, and isn't the crystal's.", "An elastically stable crystal can still have unstable vibrations.", "The values leave out spin–orbit coupling.", "The remaining notes are on the crystal's structure and ground state.", "In our tests on compounds of Rh, Ir, Pd, Pt or Au with oxygen or a halogen, the gap in r²SCAN was typically 30 to 50% narrower than HSE06's, which may itself be too wide."], "structure": {"cell": {"a": 5.467, "b": 5.778, "c": 9.489, "beta": 124.11}, "sites": [["Bi", "4e", 0.2367, 0.0657, 0.7298], ["Mg", "2a", 0, 0, 0], ["Pd", "2d", 0.5, 0, 0.5], ["O", "4e", 0.1633, 0.0389, 0.2562], ["O", "4e", 0.2103, 0.6817, 0.0243], ["O", "4e", 0.3505, 0.223, 0.0604]], "relaxed_in": "r²SCAN", "starting_structure": "a calculated one from the Alexandria database"}, "values": {"bulk_modulus_GPa": 98.5, "shear_modulus_GPa": 64.9, "young_modulus_GPa": 160, "poisson_ratio": 0.23, "elastically_stable": true, "elastic_constants_GPa": {"C11": 192, "C12": 70.4, "C13": 46.6, "C22": 160, "C23": 61.6, "C33": 180, "C44": 78.1, "C55": 70.0, "C66": 63.4, "C15": -13.7, "C25": -5.2, "C35": -0.8, "C46": 0.1}, "density_g_per_cm3": 8.63, "hydrostatic_bulk_modulus_GPa": 98.1, "bulk_modulus_bounds_GPa": [98.1, 98.9], "shear_modulus_bounds_GPa": [63.9, 65.9], "universal_anisotropy_index": 0.17, "bulk_over_shear_modulus": 1.52, "young_moduli_along_x_y_z_GPa": [157, 123, 154], "linear_compressibilities_along_x_y_z_per_TPa": [3.12, 3.54, 3.53], "longitudinal_sound_speed_km_per_s": 4.63, "transverse_sound_speed_km_per_s": 2.74, "mean_sound_speed_km_per_s": 3.04, "debye_temperature_K": 391, "minimum_lattice_thermal_conductivity_W_per_m_K": 1.1}, "ground_state": {"method": "r²SCAN", "program": "dft", "energy_above_hull_meV_per_atom": 23, "magnetic_order": "none"}, "run_times": {"this_property": ["r²SCAN relaxation in a fixed cell for the elastic constants, 9 runs (20 atoms, 72 k-points): from 11 s (2 steps) to 27 s (6 steps) on 16 vCPUs (AMD EPYC), summing to 3.0 min."]}}